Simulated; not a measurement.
{"formula": "LaY2Ag2Al7", "space_group": "R-3m", "property": "optical response and colour of a metal", "method": {"name": "r²SCAN", "program": "dft", "known_error": "In our tests on 21 metals, its reflectance near 633 nm missed the measured one by 4 percentage points in the median, but by 19 to 28 in copper, TiN and AuAl₂, and in an earlier test by 38 in VN."}, "notes": ["The spectrum is that of independent particles, without local fields or spin–orbit coupling. The free electrons' damping isn't calculated, but taken as 0.1 eV. The transitions between bands are smeared by 0.1 eV, and their lifetimes, which would smooth peaks and dips, are left out.", "A reflectance is a flat surface's at normal incidence, and the colour is that of its mirror reflection in daylight. They and ε are means over polarisations. The film is free-standing and has that mean ε, and the sunlight is AM1.5G. The sphere is far smaller than the wavelength, and a value for a range is a mean over photon energy. The dip is the lowest clear local minimum from 390 to 750 nm, and its place is only rough.", "r²SCAN misplaces the f levels of La, so the transitions from or to them are unreliable.", "The lowest plasmon is taken as the first energy at which ε₁ rises through zero with an ε₂ under 2, or under 5 if that zero is sharp. The strongest peak of energy loss can lie far higher. Over 8 eV ε₁ often grazes zero, so the plasmon can be many eV wide, and another zero could have counted. Its energy hasn't been tested against measurement."], "values": {"unscreened_plasma_energy_of_free_electrons_eV": 3.69, "least_unscreened_plasma_energy_over_polarisations_eV": 3.33, "polarisation_of_plasmon_and_onset": "across c", "lowest_plasmon_eV": 13.55, "interband_onset_eV": null, "reflectance_percent": {"450 nm": 56, "550 nm": 59, "633 nm": 59, "650 nm": 60}, "permittivity_at_633_nm": {"ε1": -0.05, "ε2": 27}, "dip_in_reflectance": {"wavelength_nm": 400, "reflectance_percent": 54}, "interband_ε2": {"0.5 eV": 43, "0.75 eV": 25, "1 eV": 26, "1.25 eV": 30, "1.5 eV": 29, "2 eV": 26, "3 eV": 16, "5 eV": 7.0}, "plasmonic_quality_−ε1/ε2_at_633_nm": 0.0, "colour_CIELAB": {"L*": 81, "a*": -2, "b*": 2, "C*": 3}, "sunlight_absorbed_by_an_opaque_piece_percent": 42, "daylight_through_a_10_nm_film_percent": 17, "width_of_hyperbolic_range_eV": 0.0, "absorption_of_a_small_sphere_in_water_um2_per_um3": {"400 to 700 nm": 13, "700 to 1350 nm": 4.0}, "mean_interband_ε2_from_800_to_2500_nm": 29}, "structure": {"cell": {"a": 5.596, "c": 26.465}, "sites": [["La", "3a", 0, 0, 0], ["Y", "6c", 0, 0, 0.1422], ["Ag", "6c", 0, 0, 0.3358], ["Al", "3b", 0, 0, 0.5], ["Al", "18h", 0.1628, 0.8372, 0.2492]], "relaxed_in": "r²SCAN", "starting_structure": "a calculated one from the Open Quantum Materials Database"}, "ground_state": {"method": "r²SCAN", "program": "dft", "energy_above_hull_meV_per_atom": 0, "magnetic_order": "none"}, "notes_on_the_results": {"notes": ["The free electrons' plasma energy is 3.69 eV (3.9 across c and 3.3 along c). The plasmon is given for light polarised across c, where the crystal conducts best. That polarisation's ε₁ first rises through zero at 0.83 eV, but with an ε₂ of 25 that is too damped to count as a plasmon. The lowest zero that is sharp, or has little loss, is the plasmon at 13.55 eV.", "Up to 8 eV, the mean ε₂ of the transitions between bands has a local peak of 34 at 1.7 eV. For light polarised across c, the ε₂ of the transitions between bands is already over 1 at 0.3 eV, the lowest energy that is looked at, so no onset is given. A clear window, in which it stays under 1 just above the plasmon, is looked for only where the plasmon lies under 5 eV.", "At 633 nm, by axis, ε is −1.8 + 26i across c and 3.3 + 28i along c.", "The absorption of a small sphere of it in water has no strong, clear peak between 0.5 and 5 eV, but rises to 70 μm² per μm³ by 5 eV. The sphere's plasmon needs ε₁ near −3.5 and a small ε₂.", "From 1.83 eV to 2.04 eV, ε₁ is negative for one polarisation and positive for another, and that is the widest of several such stretches. But to count as hyperbolic it has to be larger in size than ε₂ in both, and no such range is 0.05 eV wide. Within that stretch it comes nearest at 1.92 eV, where ε is −2.2 + 28i across c and 3.1 + 28i along c."]}, "run_times": {"this_property": ["r²SCAN single point with independent-particle optics (12 atoms, 256 k-points, 139 bands, k·p interpolation between the k-points): 78 s on 4 vCPUs (AMD EPYC)."]}}